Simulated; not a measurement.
{"formula": "Si2Se3S", "space_group": "Cm", "property": "point defect", "of": {"defect": "interstitial H"}, "method": {"name": "r²SCAN+rVV10 supercell at one k-point, searched from several starting structures in PBEsol, corrected for its size, and set against HSE06's band edges", "program": "VASP 6.6.1, with our DFT code for the band edges and the permittivity, and pydefect 0.10.1 for the correction", "known_error": "Hydrogen's levels were 0.07 eV from measured ones on average in eight semiconductors; formation energies were 0.5 eV off for Schottky and Frenkel pairs, nearly all in halides, and a like calculation of neutral oxygen vacancies was 0.8 eV off."}, "notes": ["Charges from +1 to −1 were calculated, in a supercell of 48 atoms whose images lie 11.5 Å apart. There, at one mean-value k-point, away from Γ, VASP relaxed ten defect structures with PBEsol, and then, with r²SCAN+rVV10, the best at each charge that the defect held. A relaxation stops, often at its first step in the second functional, once it is predicted to gain under 4 meV more in the first or 8 meV in the second, and that gain is counted. One that runs out of steps may have up to 50 meV left. The size correction (after Kumagai and Oba) uses a static permittivity of 4.0 to 8.8 by axis.", "H₂ is taken as no richer than at 1000 K and 1 bar, and all else is at 0 K. Steam and hydrogen's other gaseous compounds are counted only as solids at 0 K, so in a crystal that hydrogen reduces easily the true formation energy is higher.", "Only its likeliest places were calculated, so a lower one may have been missed. Only the nearest neighbours are listed, so longer bonds may be left out. HSE06 often makes so wide a gap too narrow, by a few tenths of an eV or, in the widest, by over 2 eV, so levels may lie further from one edge or both than is given, and one just inside the true gap may be missed. The edges' error also passes into the formation energies of charged states, and of those with a shallow or localised carrier.", "The remaining notes are on the crystal's structure and ground state.", "The gap in r²SCAN+rVV10 is typically 20 to 30% too narrow, by our tests."], "values": {"host_band_gap_eV": 2.89, "stable_charges": [1, -1], "transition_levels": [{"charges": "+1/-1", "above_valence_band_eV": 1.71, "below_conduction_band_eV": 1.18}], "formation_energy_with_fermi_level_at_valence_band_top_eV": {"+1": 0.47, "-1": 3.88}, "formation_energy_with_fermi_level_in_mid_gap_eV": 1.91, "growth_for_these_energies": {"favours_the_defect": "most", "chemical_potentials_from_elements_at_0_K_eV": {"H": -0.71}, "in_equilibrium_with": ["H₂ gas at 1000 K and 1 bar"]}}, "structure": {"cell": {"a": 11.293, "b": 5.759, "c": 5.856, "beta": 121.02}, "sites": [["Si", "4b", 0, 0.2467, 0], ["Se", "2a", 0.1249, 0, 0.3472], ["Se", "2a", 0.3727, 0, 0.0863], ["Se", "2a", 0.6225, 0, 0.9012], ["S", "2a", 0.8865, 0, 0.6876]], "relaxed_in": "r²SCAN+rVV10", "starting_structure": "a calculated one from the Open Quantum Materials Database"}, "ground_state": {"method": "r²SCAN+rVV10", "program": "our DFT code", "energy_above_hull_meV_per_atom": 17, "magnetic_order": "none"}, "notes_on_the_results": {"notes": ["Aligned by the mean electrostatic potential, HSE06's valence-band top lies 0.36 eV below r²SCAN+rVV10's, and its conduction-band bottom 0.28 eV above r²SCAN+rVV10's, whose gap is 2.25 eV with the supercell's settings. Unless it is said below, a deep level stays put while those edges move, so its depth changes by that edge's shift.", "The level (+1/−1) takes more than one electron at once (negative U), and there the charge 0 lies 0.14 eV higher with its electron self-trapped (and its self-interaction taken out).", "At a charge of +1, it has 1 S at 1.39 Å. At a charge of −1, it has 1 Si at 1.49 Å.", "The following capture's numbers are only for information, and aren't settled, since one of its two states is never stable. At a charge of 0 the defect can capture a hole from the valence-band top, which frees 1.85 eV. The atoms then move, by 5.5 amu^½ Å in mass-weighted distance, and give 0.92 eV to phonons, so the emission peaks at 0.93 eV. Of that relaxation, 0.06 eV is the correction for the cell's size, mostly for the ions' polarisation beyond it. The motion and its forces are only those within the cell. By the forces that set off that motion, the phonons' mean energy is 32 meV, and so the Huang–Rhys factor is 28. That makes the band 0.41 eV wide at half its height in the cold, and 0.55 eV at 300 K. The two states' parabolas cross 0.24 eV up, which is the classical barrier to capture without light. Any error in HSE06's gap passes into these energies. This capture is at the level (+1/0), 1.85 eV above the valence-band top and 1.04 eV below the conduction-band bottom. That isn't among the levels above, since the state at a charge of 0 misses being stable by 0.14 eV where it comes nearest. In that state the electron traps itself. 33% of its orbital is on one Si, with 18% on one S and 38% in all on three Se nearby. The Si's 3 bonds to Se, of 2.25 Å, lengthen by between 0.05 and 0.08 Å, and its bond to S, of 2.26 Å, lengthens by 0.48 Å.", "With the Fermi level at the valence-band top, the formation energy is 2.32 eV at a charge of 0. By these runs that charge is never stable."]}, "run_times": {"this_property": ["Our DFT code, r²SCAN single point, 2 runs (6 atoms): 9 s (60 k-points) and 13 s (245 k-points) on 4 vCPUs (AMD EPYC).", "Our DFT code, r²SCAN single point with band energies, 3 runs (6 atoms): from 8 s (60 k-points, bands at 15 k-points) to 16 s (60 k-points, bands at 118 k-points) on 4 vCPUs (AMD EPYC), summing to 36 s.", "Our DFT code, HSE06 single point with band energies (6 atoms, 60 k-points, bands at 3 k-points): 42 s on 16 vCPUs (AMD EPYC).", "Our DFT code, r²SCAN DFPT Γ-point phonons, permittivity and Born charges with their ground state (6 atoms, 120 k-points, further k-points of its own for the field's response): 22 s on 16 vCPUs (AMD EPYC).", "pydefect, finite-size charge corrections, 15 runs: 2 to 3 s each on 4 vCPUs (AMD EPYC), summing to 31 s.", "Its runs, timed or not, include those on the perfect crystal, and any on an element, but not those behind its hull of competing phases."]}}